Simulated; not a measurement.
{"formula": "RbTlRhF6", "space_group": "P312", "property": "altermagnetism and spin splitting", "method": {"name": "r²SCAN", "program": "dft", "known_error": "Its classing of a given order agreed with a second analysis for all 137 antiferromagnets in our tests, so it is as sure as the calculated order and structure."}, "notes": ["In the calculated order, spins are opposed in all of the Rh–Rh pairs at 5.37 Å and in none at 6.22 Å. The real crystal's pattern can be another.", "The values leave out spin–orbit coupling.", "The remaining notes are on the crystal's structure and ground state.", "The magnetic orders were compared without spin–orbit coupling, which is strong on Rh, and can change which is lowest.", "r²SCAN can choose the wrong magnetic order, or give one to a crystal that really has none."], "caution": "The crystal's structure or ground state is in some doubt; see the notes after the results.", "values": {"is_altermagnet": false, "largest_spin_moment_within_a_sphere_μB": 0.37}, "structure": {"cell": {"a": 6.218, "c": 5.373}, "sites": [["Rb", "1a", 0, 0, 0], ["Tl", "1d", "1/3", "2/3", 0.5], ["Rh", "1f", "2/3", "1/3", 0.5], ["F", "6l", 0.408, 0.0761, 0.7022]], "relaxed_in": "r²SCAN", "starting_structure": "a calculated one from the Alexandria database"}, "ground_state": {"method": "r²SCAN", "program": "dft", "energy_above_hull_meV_per_atom": 65, "magnetic_order": "antiferromagnetic"}, "notes_on_the_results": {"notes": ["It isn't an altermagnet, since a translation takes one spin's atoms to the other's, which makes the two spins' bands the same at every k-point. None of the orders that were searched is one.", "The remaining notes are on the crystal's structure and ground state.", "Without a U, the gap in r²SCAN of a compound with moments on an open d shell can be several times too narrow."]}}